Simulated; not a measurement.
{"film": "organosilicate glass (SiCOH) with two methyl groups to three Si", "guest": "Al", "method": "Plane-wave PAW DFT in our DFT code, at Γ, in fixed periodic cells with one added atom of the guest. Many starts were proposed by a learned potential, and r²SCAN found every structure here, with a cutoff of 330 eV, coarse grids and a held total spin. Energies are single points at those structures, with a free spin and the program's search for lower electronic states, in r²SCAN, r²SCAN+rVV10 and PBEsol at 570 eV, and in HSE06 and DD-PBE0 at 510 eV. (The cutoffs are smooth, and the program's warnings quote their upper ends, 10% higher.) Another method may prefer another site, spin or path than r²SCAN's. DD-PBE0 is PBE0 with 1/ε∞ of exact exchange, here 0.48. A full shell with a wide gap was tested for a magnetic state only in r²SCAN. There is no spin–orbit coupling, and no thermal or zero-point term. A cell's highest filled and lowest empty Kohn–Sham levels are given where they lie at the guest, shifted for its images, which can put them outside the gap.", "cells": "The film is modelled by 5 periodic cells, with no surface, which were chosen from 12 for a low energy and a wide gap. Each was built from chosen groups, with no dangling bond, by Wooten, Winer and Weaire's bond switching on our own rough springs, at a chosen 1.45 g/cm³, so its chemistry is assumed, and a deposited film has more defects. The learned potential PET-MAD-S 1.6 then relaxed each, with or without a brief anneal, and kept whichever of 50 or more local disturbances lowered it, and r²SCAN+rVV10 relaxed it to zero stress. This record uses 4 of them.", "check_against_measurements": "We found no measured energy of solution or charge level to check these against. Ten ions' bonds in silica, two silicate glasses and As₂Se₃ were a mean of 3.7% from those in X-ray absorption, and mostly too long, which missed our mark of 3%. The measured ions have compensating charges nearby, which these lack, and six are in a glass of another composition.", "known_errors": "Cells scatter by a median 0.14 eV, and in 10 trials another seed's first search moved the stablest energy by a mean of 0.15 eV (each about 6% of a typical one), and at worst by 0.65 eV. In cells four times as large, 9 energies at charge +1 moved by a mean of 0.02 eV (about 1%), 16 at +2 by 0.10 eV (2%), and 10 at higher charges by 0.25 eV (5%), and at worst by 0.53 eV. About a tenth of charged sites have a potential that is centred away from the guest, and can be further off. VASP's r²SCAN, at the same structures, differed from 21 energies of solution by a mean of 0.04 eV (1.5%). A search twice as hard found a site over 0.1 eV lower for 16 of 81 charges, and ended that much higher for 3. Real films have rarer and deeper sites, and other defects, than a few small cells do, and their density may differ.", "film_alone": {"atoms_in_a_cell": {"Si": 27, "C": 18, "O": 45, "H": 54}, "density_g_per_cm3": 1.6, "r²SCAN_permittivity_at_Γ_as_a_median_of_three_cells": {"static": 3.08, "optical": 2.09}, "gap_at_Γ_eV": {"r²SCAN": 6.3, "r²SCAN+rVV10": 6.16, "PBEsol": 5.66, "HSE06": 7.13, "DD-PBE0": 9.95}}, "definitions": "An energy of solution is that of moving one atom from its own crystal (fcc Al, relaxed in each semilocal method on a dense mesh), or from the vacuum, to the lowest site found in a cell. Any electrons go to or from the middle of that method's gap. A real contact sets another Fermi level, and each eV higher adds the charge × 1 eV, so a negative energy needn't mean that the metal dissolves. A charge is the whole cell's, and needn't be the guest's oxidation state. Its images are corrected by Kumagai and Oba's scheme. Charges from 0 to +2 were tried. A learned potential relaxed over 100 starts in a cell, in its voids and its bonds, and at each charge r²SCAN relaxed the lowest few and some others. The guest replaces no atom, so a slow reaction with the film could end lower. A charge has values only if r²SCAN leaves no loose electron, hole or spin in the film in at least half of the cells, though the film's own bonds may take up or give a pair of electrons. A level under 0 or over the gap lies in a band. Two of the film's atoms count as bonded up to 0.33 Å over their covalent radii's sum, unless both are Si, Ge, B or P and they share two or more N, O or C neighbours. A bond is listed as broken or made only if their distance also changes by over 0.5 Å, and a metal's contacts with metals, Si or Ge aren't listed.", "stablest_charge_at_mid-gap": {"r²SCAN": "+1", "r²SCAN+rVV10": "+1", "PBEsol": "+1", "HSE06": "+1", "DD-PBE0": "+1"}, "its_mean_energy_of_solution_eV": {"from_its_crystal": {"r²SCAN": 0.76, "r²SCAN+rVV10": 0.63, "PBEsol": 0.89}, "from_the_free_atom": {"r²SCAN": -2.83, "r²SCAN+rVV10": -3.11, "PBEsol": -2.92, "HSE06": -2.8, "DD-PBE0": -3.21}}, "references'_moments_μB": {"the_free_atom": 1.0}, "mean_charge_levels_over_the_valence_edge_eV": {"r²SCAN": {"+2/+1": 0.36, "+1/0": 4.46}, "r²SCAN+rVV10": {"+2/+1": 0.39, "+1/0": 4.45}, "PBEsol": {"+2/+1": 0.22, "+1/0": 4.26}, "HSE06": {"+2/+1": 1.03, "+1/0": 5.22}, "DD-PBE0": {"+2/+1": 2.71, "+1/0": 7.03}}, "methods_agree_on": {"the_stablest_charge": true, "the_sign_from_its_crystal": true, "the_sign_from_the_free_atom": true}, "by_charge": {"0": {"mean_from_its_crystal_eV": {"r²SCAN": 2.06, "r²SCAN+rVV10": 2.0, "PBEsol": 2.32}, "mean_from_the_free_atom_eV": {"r²SCAN": -1.52, "r²SCAN+rVV10": -1.74, "PBEsol": -1.49, "HSE06": -1.15, "DD-PBE0": -1.16}, "r²SCAN_lowest_sites": {"cell 1": {"from_its_crystal_eV": 2.32, "film's_bonds_changed": {"broken": {"C–H": 1}}, "neighbours_Å": "H 1.60, C 1.99, O 2.06", "guest's_Bader_charge_e": 1.65, "cell's_moment_μB": 1.0, "guest's_Hirshfeld_moment_μB": 0.61, "highest_filled_level": {"over_the_film's_valence_edge_eV": 3.75, "share_on_the_guest": 0.52}, "lowest_empty_level": {"over_the_film's_valence_edge_eV": 5.8, "share_on_the_guest": 0.39}, "atoms_within_3.6_Å_of_the_guest_xyz": "H -0.10 1.45 0.66; C 1.83 -0.61 -0.47; O -0.87 0.35 -1.84; H 2.42 -0.58 0.45; H 1.83 -1.64 -0.84; Si -2.50 -0.06 -1.68; Si 2.51 0.53 -1.71; O -3.12 0.87 -0.52; H -1.80 -2.40 -1.44; Si -0.05 1.09 -3.15; O 1.47 0.61 -2.98; O 2.56 2.05 -1.14; H -1.83 -0.37 2.98; C -2.72 -1.85 -1.28"}, "cell 2": {"from_its_crystal_eV": 2.28, "film's_bonds_changed": {"broken": {"C–H": 1}}, "neighbours_Å": "H 1.61, C 2.01, O 2.13", "guest's_Bader_charge_e": 1.63, "cell's_moment_μB": 1.0, "guest's_Hirshfeld_moment_μB": 0.68, "highest_filled_level": {"over_the_film's_valence_edge_eV": 3.9, "share_on_the_guest": 0.58}, "lowest_empty_level": {"over_the_film's_valence_edge_eV": 5.99, "share_on_the_guest": 0.42}, "atoms_within_3.6_Å_of_the_guest_xyz": "H -1.40 -0.76 0.17; C 1.07 -0.75 -1.53; O -0.84 1.76 -0.86; H 0.58 -1.70 -1.80; H 2.07 -0.99 -1.14; O 0.18 2.98 1.20; Si 1.22 0.35 -2.96; Si -1.46 1.57 -2.44; H -2.70 -0.43 -1.82; Si -0.67 3.26 -0.14; H 0.94 -2.61 1.85; H -3.30 0.98 0.31; O -0.26 0.97 -3.33"}, "cell 3": {"from_its_crystal_eV": 1.71, "film's_bonds_changed": {"broken": {"Si–O": 3, "C–H": 1}, "made": {"Si–C": 1, "Si–H": 1}}, "neighbours_Å": "O 1.69, O 1.73, O 1.74, O 1.87", "guest's_Bader_charge_e": 2.59, "cell's_moment_μB": 1.0, "guest's_Hirshfeld_moment_μB": 0.01, "highest_filled_level": {"over_the_film's_valence_edge_eV": 2.0, "share_on_the_guest": 0.0}, "lowest_empty_level": {"over_the_film's_valence_edge_eV": 4.53, "share_on_the_guest": 0.0}, "atoms_within_3.6_Å_of_the_guest_xyz": "O 1.33 0.29 1.01; O -1.53 -0.36 0.72; O 0.08 -0.97 -1.44; O -0.11 1.67 -0.84; H 2.06 0.67 -1.77; Si -1.28 -1.45 -2.14; Si -2.18 -1.84 0.57; Si 1.17 1.83 -2.01; Si -1.41 2.76 -0.76; Si 2.87 0.35 1.44; O -2.21 -2.22 -1.03; H -0.94 0.77 3.17; O -1.21 -2.90 1.35; H -2.54 1.93 1.25; O -2.10 -0.18 -2.73"}, "cell 4": {"from_its_crystal_eV": 1.94, "film's_bonds_changed": {"broken": {"Si–O": 2, "C–H": 1}, "made": {"Si–C": 1, "Si–H": 1}}, "neighbours_Å": "O 1.72, O 1.72, O 2.02", "guest's_Bader_charge_e": 1.84, "cell's_moment_μB": 1.0, "guest's_Hirshfeld_moment_μB": 0.67, "highest_filled_level": {"over_the_film's_valence_edge_eV": 3.41, "share_on_the_guest": 0.63}, "lowest_empty_level": {"over_the_film's_valence_edge_eV": 5.62, "share_on_the_guest": 0.44}, "atoms_within_3.6_Å_of_the_guest_xyz": "O 0.86 -1.48 0.14; O 0.48 0.80 -1.45; O -1.80 -0.76 -0.50; H -1.39 -1.98 1.64; Si -2.18 -2.17 0.41; Si -2.73 0.19 -1.55; Si 1.63 1.05 -2.50; Si 1.72 -2.63 0.85; O -2.73 1.67 -0.92; O -1.97 0.12 -2.97"}}}, "+1": {"mean_from_its_crystal_eV": {"r²SCAN": 0.76, "r²SCAN+rVV10": 0.63, "PBEsol": 0.89}, "mean_from_the_free_atom_eV": {"r²SCAN": -2.83, "r²SCAN+rVV10": -3.11, "PBEsol": -2.92, "HSE06": -2.8, "DD-PBE0": -3.21}, "r²SCAN_lowest_sites": {"cell 1": {"from_its_crystal_eV": 0.78, "charge_correction_in_that_eV": 0.52, "film's_bonds_changed": {"broken": {"C–H": 1}}, "neighbours_Å": "H 1.55, O 1.93, O 1.94, C 1.94", "guest's_Bader_charge_e": 2.43, "cell's_moment_μB": 0, "highest_filled_level": {"over_the_film's_valence_edge_eV": -0.6, "share_on_the_guest": 0.1}, "atoms_within_3.6_Å_of_the_guest_xyz": "H 1.48 -0.47 0.11; O -0.43 0.52 1.81; O -1.13 -1.57 -0.12; C -0.65 1.21 -1.37; H -0.18 0.73 -2.25; H -1.73 1.04 -1.52; Si -2.04 1.02 1.97; O 0.90 -2.48 -1.48; O -2.84 -0.02 1.06; Si -0.30 -3.02 -0.57; Si -2.78 -1.48 0.34; Si 0.63 0.28 3.16; O 2.06 -0.03 2.52; Si -0.41 3.02 -1.59; H 3.23 -0.33 -1.50"}, "cell 2": {"from_its_crystal_eV": 0.87, "charge_correction_in_that_eV": 0.49, "film's_bonds_changed": {"broken": {"C–H": 1}}, "neighbours_Å": "H 1.57, O 1.93, O 1.94, C 1.95", "guest's_Bader_charge_e": 2.41, "cell's_moment_μB": 0, "highest_filled_level": {"over_the_film's_valence_edge_eV": -0.74, "share_on_the_guest": 0.1}, "atoms_within_3.6_Å_of_the_guest_xyz": "H -0.84 -1.06 -0.81; O -0.59 1.80 -0.35; O 1.28 0.72 -1.28; C 0.54 -0.17 1.86; H -0.38 -0.05 2.44; H 0.93 -1.17 2.05; Si 0.67 2.28 -1.34; Si 1.81 1.07 2.28; Si -2.20 2.19 0.03; O -2.30 1.52 1.49; Si 2.33 -0.10 -2.36; O 1.34 2.53 1.70; O -3.04 1.33 -1.03; O 3.16 0.63 1.50; H 0.50 -1.50 -3.23"}, "cell 3": {"from_its_crystal_eV": 0.56, "charge_correction_in_that_eV": 0.47, "film's_bonds_changed": {"broken": {"Si–O": 1, "C–H": 1}, "made": {"Si–C": 1}}, "neighbours_Å": "H 1.55, O 1.69, O 1.92, O 1.95", "guest's_Bader_charge_e": 2.5, "cell's_moment_μB": 0, "atoms_within_3.6_Å_of_the_guest_xyz": "H -0.32 1.44 0.46; O -1.01 -1.34 -0.21; O 1.07 0.07 -1.59; O 1.29 -0.68 1.30; O -1.18 0.98 -2.16; H -1.46 -0.40 2.47; Si 0.22 0.70 -2.93; Si 2.14 -2.05 0.80; Si 2.71 -0.38 -1.61; Si -1.80 -2.38 -1.15; O 0.37 1.08 3.04; O 2.69 -1.69 -0.67; Si 1.42 -0.12 2.96"}, "cell 4": {"from_its_crystal_eV": 0.81, "charge_correction_in_that_eV": 0.55, "film's_bonds_changed": {"broken": {"Si–O": 1, "C–H": 1}, "made": {"Si–C": 1}}, "neighbours_Å": "H 1.55, O 1.68, O 1.88, O 1.90", "guest's_Bader_charge_e": 2.49, "cell's_moment_μB": 0, "atoms_within_3.6_Å_of_the_guest_xyz": "H -0.11 1.02 1.16; O 0.90 0.15 -1.41; O -1.62 -0.81 -0.50; O 0.15 -1.73 0.76; Si -1.47 -2.20 0.49; Si -2.89 0.03 -1.29; O -2.68 1.54 -0.79; Si 1.96 0.71 -2.46; Si 1.56 -2.67 1.11; H 3.18 -1.04 0.24; O -0.89 3.35 -0.27; H -2.79 -0.85 2.01; C 2.92 -2.09 0.04"}}}, "+2": {"mean_from_its_crystal_eV": {"r²SCAN": 3.55, "r²SCAN+rVV10": 3.32, "PBEsol": 3.5}, "mean_from_the_free_atom_eV": {"r²SCAN": -0.04, "r²SCAN+rVV10": -0.42, "PBEsol": -0.3, "HSE06": -0.27, "DD-PBE0": -0.95}, "r²SCAN_lowest_sites": {"cell 1": {"from_its_crystal_eV": 3.41, "charge_correction_in_that_eV": 2.01, "film's_bonds_changed": "none", "neighbours_Å": "O 1.92, O 1.95, O 1.98, O 1.99", "guest's_Bader_charge_e": 1.88, "cell's_moment_μB": 1.0, "guest's_Hirshfeld_moment_μB": 0.6, "highest_filled_level": {"over_the_film's_valence_edge_eV": 0.57, "share_on_the_guest": 0.54}, "lowest_empty_level": {"over_the_film's_valence_edge_eV": 2.91, "share_on_the_guest": 0.43}, "atoms_within_3.6_Å_of_the_guest_xyz": "O -1.65 -0.15 0.97; O 0.24 -1.62 -1.06; O 0.51 -0.86 1.71; O -0.67 0.45 -1.82; Si -1.00 -0.72 2.44; H 1.45 2.05 1.08; Si -0.08 -0.94 -2.59; Si 1.85 -1.92 1.76; Si -0.87 1.98 -2.49; O 3.00 -1.13 0.97; Si -3.27 0.45 0.78; Si 0.97 -3.18 -0.75; O 1.28 -3.14 0.84; O 0.50 2.74 -2.26"}, "cell 2": {"from_its_crystal_eV": 3.63, "charge_correction_in_that_eV": 2.03, "film's_bonds_changed": "none", "neighbours_Å": "O 1.92, O 1.93, O 2.04, O 2.07", "guest's_Bader_charge_e": 1.87, "cell's_moment_μB": 1.0, "guest's_Hirshfeld_moment_μB": 0.57, "highest_filled_level": {"over_the_film's_valence_edge_eV": 0.59, "share_on_the_guest": 0.57}, "lowest_empty_level": {"over_the_film's_valence_edge_eV": 2.88, "share_on_the_guest": 0.46}, "atoms_within_3.6_Å_of_the_guest_xyz": "O -1.83 0.56 -0.10; O 1.35 0.81 -1.12; O -0.29 -0.74 -1.88; O -0.27 1.36 1.54; Si -1.95 1.31 1.43; Si 1.06 -0.04 -2.55; O -0.68 -1.53 2.39; O 2.78 0.70 1.04; Si 2.86 1.32 -0.43; Si -1.31 -2.08 -2.11; Si -3.20 -0.08 -0.91; O 1.97 -1.45 2.36; O -2.71 -1.47 -1.54; O -0.76 -3.22 -1.12; Si 0.68 -2.44 2.42; O -2.60 0.24 2.42; O 0.71 -3.35 1.08; Si 0.44 1.92 3.02"}, "cell 3": {"from_its_crystal_eV": 3.78, "charge_correction_in_that_eV": 2.03, "film's_bonds_changed": "none", "neighbours_Å": "O 1.86, O 1.89, O 1.91", "guest's_Bader_charge_e": 1.84, "cell's_moment_μB": 1.0, "guest's_Hirshfeld_moment_μB": 0.63, "highest_filled_level": {"over_the_film's_valence_edge_eV": -0.17, "share_on_the_guest": 0.61}, "lowest_empty_level": {"over_the_film's_valence_edge_eV": 2.23, "share_on_the_guest": 0.53}, "atoms_within_3.6_Å_of_the_guest_xyz": "O -0.67 0.14 -1.73; O 0.78 1.71 0.14; O -1.53 -0.11 1.14; O 0.08 1.28 2.55; Si 1.33 1.94 1.77; Si 0.64 0.10 -2.90; O 1.66 1.16 -2.22; Si -1.17 0.28 2.80; Si -2.76 -1.26 0.66; Si 1.46 2.47 -1.27; Si -2.36 0.09 -2.08; O -2.96 -0.81 -0.88; H 2.73 -0.04 1.70; O 1.20 -1.37 -2.72; O 0.31 -2.86 1.90; O -2.06 -2.70 0.77"}, "cell 4": {"from_its_crystal_eV": 3.36, "charge_correction_in_that_eV": 1.94, "film's_bonds_changed": "none", "neighbours_Å": "O 1.88, O 1.97, O 2.02, O 2.04", "guest's_Bader_charge_e": 1.86, "cell's_moment_μB": 1.0, "guest's_Hirshfeld_moment_μB": 0.63, "highest_filled_level": {"over_the_film's_valence_edge_eV": 0.18, "share_on_the_guest": 0.62}, "lowest_empty_level": {"over_the_film's_valence_edge_eV": 2.58, "share_on_the_guest": 0.51}, "atoms_within_3.6_Å_of_the_guest_xyz": "O -0.01 0.46 1.83; O 0.49 -1.77 -0.71; O -1.66 -1.14 -0.03; O 2.03 -0.06 -0.18; Si 2.07 -1.44 -1.13; Si -1.05 -2.38 -1.01; Si -0.29 2.16 2.23; Si 0.07 -0.72 3.08; O 0.25 3.02 1.02; O 0.78 -1.98 2.40; O 2.05 2.46 -0.78; Si 3.04 1.32 -0.23; Si -3.24 -0.75 0.50; O -3.17 0.83 0.78; O -1.46 -2.10 -2.52; O 2.19 -1.05 -2.65"}}}}, "run_times": ["the guest's starting places, by geometry alone, 4 runs: 12 to 13 s each on 4 vCPUs (AMD EPYC).", "relaxations with a learned potential, and not DFT, 24 runs (145 atoms): 7 to 46 s each on one shared H100.", "relaxations at each charge, in r²SCAN at the searches' cutoff, in our DFT code, 4 runs (145 atoms): 938 to 1,145 s each on 8 vCPUs (AMD EPYC).", "single points in r²SCAN, then r²SCAN+rVV10, then PBEsol, with the search for lower states, in our DFT code, 16 runs (144 to 145 atoms): 49 to 271 s each on 8 vCPUs (AMD EPYC, AMD EPYC 9755, Intel Xeon).", "single points in HSE06, then DD-PBE0, with the search for lower states, in our DFT code, 15 runs (144 to 145 atoms): 17 to 29 s each on one H200.", "relaxations of the film with the guest taken out, in r²SCAN at the searches' cutoff, in our DFT code, 4 runs (144 atoms): 337 to 904 s each on 4 vCPUs (AMD EPYC, AMD EPYC 9755, Intel Xeon).", "relaxations at each charge, in r²SCAN at the searches' cutoff, in our DFT code, 4 runs (145 atoms): 249 to 597 s each on 4 vCPUs (AMD EPYC, AMD EPYC 9755, Intel Xeon).", "single points in r²SCAN, with the search for lower states, in our DFT code, 2 runs (144 atoms): 123 to 138 s each on 8 vCPUs (AMD EPYC, AMD EPYC 9755).", "single points in HSE06, then DD-PBE0, with the search for lower states, in our DFT code (145 atoms): 24 s on one H100.", "the free atom in r²SCAN, in our DFT code (1 atoms): 227 s on 8 vCPUs (AMD EPYC).", "the free atom in r²SCAN+rVV10, in our DFT code (1 atoms): 298 s on 8 vCPUs (AMD EPYC).", "the free atom in PBEsol, in our DFT code (1 atoms): 52 s on 8 vCPUs (AMD EPYC).", "the free atom in HSE06, in our DFT code (1 atoms): 107 s on 8 vCPUs (AMD EPYC).", "the free atom in DD-PBE0, in our DFT code (1 atoms): 212 s on 8 vCPUs (AMD EPYC).", "the guest's own crystal, relaxed in r²SCAN, in our DFT code (1 atoms): 9 s on 8 vCPUs (AMD EPYC).", "the guest's own crystal, relaxed in r²SCAN+rVV10, in our DFT code (1 atoms): 8 s on 8 vCPUs (AMD EPYC).", "the guest's own crystal, relaxed in PBEsol, in our DFT code (1 atoms): 6 s on 8 vCPUs (AMD EPYC)."]}